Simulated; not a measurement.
{"formula": "SrRu2Ge2", "space_group": "I4/mmm", "property": "electron–phonon coupling and superconductivity", "method": {"name": "Harmonic phonons and their coupling to the electrons by linear response in r²SCAN, without spin–orbit coupling, and then the isotropic Eliashberg equations, with an assumed μ* of 0.13, the conventional value (arXiv:cond-mat/9604124), which we take at the phonons' root mean square energy", "program": "dft", "known_error": "In our tests on 39 superconductors it gave 0.3 to 5.5 times the measured transition temperature, and typically 1.3 times, on 20 its λ was typically 1.5 times the value inferred from experiment, and a few metals that hardly superconduct, or don't, got transitions of up to 12 K."}, "notes": ["The mesh of phonons stands for a supercell 12 Å wide. The electrons' smearing of 0.4 eV, with which the phonons were calculated, can hide a weak charge-density wave. For the sums over the Fermi surface, the phonons and their coupling were interpolated onto a much denser mesh.", "A transition temperature of zero means that none was found down to 0.1 K."], "values": {"electron_phonon_coupling_lambda": 0.21, "lambda_by_the_element_that_moves": {"Sr": 0.04, "Ru": 0.08, "Ge": 0.1}, "three_lowest_branches_share_of_lambda_percent": 43, "most_strongly_coupled_share_of_the_zone_that_gives_half_of_lambda_percent": 23, "superconducting_temperature_K": 0.0, "superconducting_temperature_at_other_mu_star_K": {"0.10": 0, "0.16": 0}, "superconducting_temperature_anisotropic_K": 0.0, "sommerfeld_coefficient_with_phonon_enhancement_mJ_per_K2_per_mol_of_formula_units": 5.2, "states_of_both_spins_at_fermi_level_per_eV_per_atom": 0.37, "plasma_energy_eV": 2.8, "root_mean_square_fermi_speed_1e6_m_per_s": 0.4, "coupling_weighted_logarithmic_mean_phonon_energy_meV": 16, "coupling_weighted_root_mean_square_phonon_energy_meV": 20, "lambda_times_mean_square_phonon_energy_meV2": 83, "phonon_energy_below_which_half_of_lambda_lies_meV": 15, "highest_phonon_energy_meV": 35}, "structure": {"cell": {"a": 4.321, "c": 10.323}, "sites": [["Sr", "2a", 0, 0, 0], ["Ru", "4d", 0, 0.5, 0.25], ["Ge", "4e", 0, 0, 0.3575]], "relaxed_in": "r²SCAN", "starting_structure": "a calculated one from the Materials Project"}, "ground_state": {"method": "r²SCAN", "program": "dft", "energy_above_hull_meV_per_atom": 0, "magnetic_order": "none"}, "notes_on_the_results": {"notes": ["With an eighth of the points on the mesh for the Fermi surface, λ comes out within 1%. The full mesh's density of states is within 3% of the converged one. The phonons' own mesh wasn't refined. At q = (0.5, 0, 0.5) in the reciprocal axes of the cell that is given, where a distortion would double the primitive cell, the phonons are merely interpolated, so an instability there could be missed."]}, "run_times": {"this_property": ["r²SCAN single point, 2 runs (5 atoms): 5 s (128 k-points) and 9 s (972 k-points) on 4 vCPUs (AMD EPYC).", "r²SCAN relaxation (5 atoms, 400 k-points, 2 steps): 8 s on 4 vCPUs (AMD EPYC).", "r²SCAN DFPT electron–phonon coupling with its ground state, Boltzmann resistivity and Eliashberg equations (5 atoms, 432 k-points, 16-point q-mesh, 8,192-point fine k- and q-mesh): 29 min on 16 vCPUs (AMD EPYC).", "Together these used 7.8 vCPU-hours."]}}